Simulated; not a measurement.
{"formula": "Nb4VS8", "space_group": "P6_3/mmc", "property": "relaxed structure and formation energy", "method": {"name": "r²SCAN", "program": "dft", "known_error": "On magnetic metals in our tests, it missed measured formation enthalpies by 0.08 eV per atom and volumes by 2% on average. Its competing phases and elements may have used any of our builds. Put on one zero, their energies agreed within 0.13 meV per atom in nine of ten, but about one magnetic run in fifty ended in another state."}, "notes": ["A learned potential took the relaxation's first steps, and DFT finished it. No distortion of lower symmetry was looked for, except any that an order of spins or orbitals brings, so the crystal may be unstable against one.", "The hull is built from a list of measured and predicted phases of these elements, in the same method. Most of those were relaxed by a learned potential and then loosely by DFT, which in a few left the potential's cell as it was.", "In our tests the cohesive energies of 22 transition metals missed by 0.4 eV per atom on average, and a compound carries its elements' errors in proportion.", "The states at the Fermi level are averaged over about 0.1 eV.", "A label such as Nb1 counts that element's sites, in the structure's order.", "The formation energy is relative to bcc Nb, bcc V and orthorhombic S₈.", "Our list of phases has no other structure of this formula, so none was compared.", "Without a U, r²SCAN can turn an insulating sulfide or selenide with moments into a metal, as r²SCAN did GaV₄S₈ in our tests, though most such metals had no gap in HSE06 either.", "r²SCAN can give a metal moments that are too large, or that the real one lacks, and can choose the wrong order."], "caution": "Some of these results are doubtful; see the notes after them.", "values": {"formation_energy_eV_per_atom": -1.371, "energy_above_hull_meV_per_atom": 0, "cohesive_energy_eV_per_atom": 5.53, "band_gap_eV": 0.0, "states_at_fermi_level_per_eV_per_atom": 0.36, "unenhanced_sommerfeld_coefficient_mJ_per_K2_per_mol_of_atoms": 0.86, "density_g_per_cm3": 4.76, "volume_Å3_per_atom": 18.21, "magnetic_order": "ferromagnetic", "kind_of_order_is_decided_in_this_method": false, "net_moment_μB_per_formula_unit": 1.85, "dimensions_of_bonding": 3, "is_polar": false, "nearest_neighbours_Å": {"V–S": 2.44, "Nb–S": 2.45}, "neighbours": {"Nb1": "6 S at 2.48 Å, 2 V at 3.06 Å and 6 Nb at 3.34 Å [NbS₆ trigonal prism]", "Nb2": "6 S (2 at 2.45 and 4 at 2.51 Å) and 6 Nb (2 at 3.24, 2 at 3.34 and 2 at 3.45 Å) [NbS₆ trigonal prism]", "V": "6 S at 2.44 Å and 2 Nb at 3.06 Å [VS₆ octahedron, angles 86 to 94°]", "S1": "3 Nb at 2.45 Å", "S2": "1 V at 2.44 Å and 3 Nb (1 at 2.48 and 2 at 2.51 Å)"}, "lowest_mixture_of_other_formulas": [{"formula": "Nb3VS6", "space_group": "P6_322", "share_of_atoms": 0.769, "formation_energy_eV_per_atom": -1.408, "structure_is_from": "the Materials Project"}, {"formula": "NbS2", "space_group": "R3m", "share_of_atoms": 0.231, "formation_energy_eV_per_atom": -1.213, "structure_is_from": "the Materials Project"}], "energy_above_that_mixture_meV_per_atom": -8}, "structure": {"cell": {"a": 6.685, "c": 12.232}, "sites": [["Nb", "2b", 0, 0, 0.25], ["Nb", "6h", 0.4947, 0.9894, 0.25], ["V", "2a", 0, 0, 0], ["S", "4f", "1/3", "2/3", 0.1208], ["S", "12k", 0.1661, 0.3322, 0.6224]], "relaxed_in": "r²SCAN", "before_relaxation": {"source": "a calculated one from the Materials Project", "space_group": "P6_3/mmc", "cell": {"a": 6.707, "c": 12.246}, "sites": [["Nb", "2b", 0, 0, 0.25], ["Nb", "6h", 0.4945, 0.989, 0.25], ["V", "2a", 0, 0, 0], ["S", "4f", "1/3", "2/3", 0.1202], ["S", "12k", 0.1662, 0.3324, 0.6219]]}}, "notes_on_the_results": {"notes": ["Another state ties with parallel spins, which are shown by convention.", "Through its 6 S, Nb1 shares faces with 2 V, and edges with 6 Nb. Through its 6 S, Nb2 shares edges with 6 Nb, and corners with 4 V. Through its 6 S, V shares faces with 2 Nb, and corners with 12 Nb.", "The relaxed crystal is itself among the listed phases, one from the Materials Project, and the Materials Project or the COD lists a sample in its space group.", "The magnetic order is undecided, since the lowest states are too close to rank with confidence."]}, "run_times": {"relaxation_and_ground_state": ["r²SCAN single point, 2 runs (26 atoms): 19 s (144 k-points, light settings) and 24 s (32 k-points, spin-polarised) on 4 vCPUs (AMD EPYC).", "r²SCAN single point, 21 runs (spin-polarised): from 7 s (26 atoms, 75 k-points, light settings) to 2.8 min (52 atoms, 128 k-points) on 16 vCPUs (AMD EPYC), summing to 16 min.", "r²SCAN relaxation, 5 runs (spin-polarised): from 17 s (26 atoms, 108 k-points, 6 steps) to 6.0 min (52 atoms, 54 k-points, 8 steps) on 16 vCPUs (AMD EPYC), summing to 9.9 min.", "r²SCAN single point with band energies (26 atoms, 180 k-points, bands at 109 k-points, spin-polarised): 50 s on 16 vCPUs (AMD EPYC).", "Together these used 7.2 vCPU-hours."]}}